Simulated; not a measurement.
{"formula": "C16H13N3O2", "space_group": "P-1", "property": "Bader charges", "method": {"name": "r²SCAN+rVV10, with Bader's analysis of the density", "program": "our DFT code", "known_error": "In our tests on over 100 crystals, our DFT code's and VASP's mean charges of an element differed by 0.01 e in the median, and by about 0.3 e at most, in perchlorates, where our DFT code's match a calculation with all the electrons."}, "notes": ["Sites are numbered by element in the order of the structure's list, and are given only where an element's atoms differ by 0.05 e or more.", "A Bader charge is not an oxidation state: in a salt it's usually smaller, and in an alloy it also counts how the atoms share the space.", "Our own script averages the atoms' charges, and gives any maximum of the density on a bond between two like atoms of a non-metal or metalloid to those atoms."], "caution": "The crystal's structure or ground state is in some doubt; see the notes after the results.", "structure": {"cell": {"a": 7.757, "b": 9.697, "c": 9.813, "alpha": 119.21, "beta": 94.82, "gamma": 91.56}, "sites": [["C", "2i", 0.0368, 0.2191, 0.2191], ["C", "2i", 0.0576, 0.8086, 0.2781], ["C", "2i", 0.0805, 0.7575, 0.896], ["C", "2i", 0.1021, 0.7296, 0.1241], ["C", "2i", 0.1249, 0.768, 0.3879], ["C", "2i", 0.2143, 0.6063, 0.0812], ["C", "2i", 0.234, 0.6449, 0.3446], ["C", "2i", 0.2536, 0.5189, 0.9143], ["C", "2i", 0.2656, 0.7315, 0.8663], ["C", "2i", 0.2794, 0.5656, 0.1921], ["C", "2i", 0.325, 0.9883, 0.8653], ["C", "2i", 0.3557, 0.8296, 0.8123], ["C", "2i", 0.4099, 0.075, 0.809], ["C", "2i", 0.4486, 0.1535, 0.3557], ["C", "2i", 0.4718, 0.7584, 0.7014], ["C", "2i", 0.4764, -0.0047, 0.3036], ["H", "2i", -0.0223, 0.9027, 0.8021], ["H", "2i", -0.0082, 0.7026, 0.6608], ["H", "2i", 0.0337, 0.1009, 0.6914], ["H", "2i", 0.0888, 0.83, 0.5064], ["H", "2i", 0.1707, 0.2459, 0.2088], ["H", "2i", 0.1333, 0.4688, 0.8341], ["H", "2i", 0.2347, 0.046, 0.9512], ["H", "2i", 0.281, 0.6082, 0.4282], ["H", "2i", 0.333, 0.4214, 0.8959], ["H", "2i", 0.3652, 0.4701, 0.1579], ["H", "2i", 0.386, 0.1981, 0.8527], ["H", "2i", 0.4118, 0.931, 0.3515], ["H", "2i", 0.4938, 0.6348, 0.6569], ["O", "2i", 0.2748, 0.1567, 0.5367], ["O", "2i", 0.314, 0.3729, 0.5257], ["N", "2i", 0.0159, 0.7638, 0.0153], ["N", "2i", 0.3377, 0.2333, 0.4813], ["N", "2i", 0.3499, 0.6262, 0.879]], "relaxed_in": "r²SCAN+rVV10", "starting_structure": "a measured one from the Crystallography Open Database"}, "values": {"mean_charges_e": {"C": 0.14, "H": 0.07, "O": -0.49, "N": -0.7}, "charges_of_unlike_sites_e": {"C1": -0.04, "C2": -0.02, "C3": 0.72, "C4": 0.41, "C5": -0.03, "C6": -0.02, "C7": -0.06, "C8": 0.36, "C9": 0.74, "C10": -0.05, "C11": -0.04, "C12": 0.0, "C13": 0.01, "C14": 0.2, "C15": 0.0, "C16": 0.01, "H1": 0.05, "H2": 0.04, "H3": 0.06, "H4": 0.05, "H5": 0.05, "H6": 0.06, "H7": 0.08, "H8": 0.05, "H9": 0.03, "H10": 0.1, "H11": 0.08, "H12": 0.12, "H13": 0.13, "N1": -1.3, "N2": 0.37, "N3": -1.18}, "mean_basin_volumes_Å3": {"C": 10.0, "H": 6.5, "O": 16.7, "N": 12.6}}, "ground_state": {"method": "r²SCAN+rVV10", "program": "our DFT code", "energy_above_hull_meV_per_atom": 323, "magnetic_order": "none"}, "notes_on_the_results": {"notes": ["The remaining notes are on the crystal's structure and ground state.", "Its volume ends 8% smaller than in the measured structure from which it began. The calculation leaves out thermal and zero-point expansion.", "In our tests on crystals of molecules, so narrow a gap in r²SCAN+rVV10 was typically 25 to 40% narrower than HSE06's, which may itself be too narrow."]}, "run_times": {"this_property": ["Our DFT code, r²SCAN+rVV10 single point with Bader charges (68 atoms, 64 k-points): 74 s on 16 vCPUs (Intel Xeon)."]}}